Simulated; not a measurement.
{"formula": "TaAgAu2", "space_group": "R3m", "property": "Mössbauer parameters", "of": {"nucleus": "197Au"}, "method": {"name": "r²SCAN", "program": "dft", "known_error": "Those of linear gold(I) were 11 to 38% too small, and those of square-planar gold(III) up to 1.9 mm/s off, most of all where the measured one is near zero."}, "notes": ["Spin–orbit coupling is left out, which can move the gradients at and beside Ta and Au. In our tests it moved some heavy elements' by next to nothing, and Bi's in Bi₂Se₃ by over half."], "values": {"sites": {"Au1": {"isomer_shift_mm_per_s": null, "quadrupole_splitting_mm_per_s": -0.71, "Vzz_1e21_V_per_m2": -6.66, "asymmetry": 0, "Vzz_axis": "along c"}, "Au2": {"isomer_shift_mm_per_s": null, "quadrupole_splitting_mm_per_s": -0.82, "Vzz_1e21_V_per_m2": -7.72, "asymmetry": 0, "Vzz_axis": "along c"}}}, "structure": {"cell": {"a": 2.944, "c": 28.081}, "sites": [["Ta", "3a", 0, 0, 0], ["Ag", "3a", 0, 0, 0.167], ["Au", "3a", 0, 0, 0.5852], ["Au", "3a", 0, 0, 0.7482]], "relaxed_in": "r²SCAN", "starting_structure": "a calculated one from the Alexandria database"}, "ground_state": {"method": "r²SCAN", "program": "dft", "energy_above_hull_meV_per_atom": 110, "magnetic_order": "none"}, "notes_on_the_results": {"notes": ["The parameters are for atoms at rest. Velocities are for the γ ray of 77.3 keV. The splitting has the sign of eQVzz, for the ground level's tabulated quadrupole moment Q of +547 mb (Stone, IAEA, INDC(NDS)-0833, 2021). A site's number counts its element's sites in the structure's order.", "At Au1 the isomer shift comes out as +2.05 mm/s.", "At Au2 the isomer shift comes out as +1.97 mm/s.", "By Löwdin's projections in the DFT code, Au1's d orbitals hold 9.65 electrons, and dxy + dx²−y² − (dxz + dyz)/2 − dz² is +0.06, with z along the axis of Vzz; Au2's d orbitals hold 9.65 electrons, and dxy + dx²−y² − (dxz + dyz)/2 − dz² is +0.06, with z along the axis of Vzz. These counts move charge from anions to cations, so they compare only between sites with like neighbours, and to about 0.03 electron. A positive imbalance makes Vzz more positive, but uneven p orbitals, which aren't counted, often outweigh it.", "The isomer shift is against a source in Pt, from the density at the nucleus by a straight line that is fitted to the measured shifts of 12 sites. It misses those by nearly a fifth of their range, so the shift isn't given as a value."]}, "run_times": {"this_property": ["r²SCAN single point with electric field gradients (4 atoms, 16,000 k-points): 88 s on 4 vCPUs (AMD EPYC).", "r²SCAN single point with electric field gradients on a coarser k-mesh as a check (4 atoms, 5,488 k-points): 49 s on 4 vCPUs (Intel Xeon).", "r²SCAN single point (4 atoms, 3,456 k-points): 39 s on 4 vCPUs (Intel Xeon).", "Together these used 12 vCPU-minutes."]}}